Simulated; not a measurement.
{"formula": "Ag3AuS2", "space_group": "I4_132", "property": "orbital make-up of the electronic states", "method": {"name": "r²SCAN, with Löwdin's projections of the states", "program": "our DFT code", "known_error": "In our tests on 61 crystals, our DFT code and VASP agreed within 0.05 eV on a centre and 1 point on a share nine times in ten, but another choice of orbitals often changes a share by 10 to 60% of itself, and typically moves a centre by 0.1 eV, or by 0.3 for an early metal's d and 0.7 for a metal's p."}, "notes": ["Our DFT code projects the states on free atoms' orbitals, made orthogonal by Löwdin's method, and our own script averages over energy, so counts and shares are approximate.", "A shell's centre is the mean energy of the middle 80% of its filled states, over all its element's atoms, and its marks are the means around their 10% and 90% points. Its count includes its share of the bonds, so a formally empty shell has one too.", "Energies are from the valence-band top, and states are counted down to −12 eV, or −17 for S 3p. A shell may have gaps between its marks, so its centre is a mean and needn't be a level. Weight in a distant band can pull a mark far out, and the centre too.", "The shares of the highest filled and the lowest empty state are means over any states that are degenerate with them. Those within 0.3 eV can differ, since a flatter band nearby can outweigh that state.", "These states are calculated without spin–orbit coupling, which would split Au 5d.", "The remaining notes are on the crystal's structure and ground state.", "r²SCAN puts Cu's and Ag's filled d levels too high, so such a compound's gap is typically 0.6 to 1.1 eV too narrow, and can close."], "caution": "Some of these results are doubtful; see the notes after them.", "values": {"filled_shells": {"Ag 4d": {"electrons_per_atom": 9.9, "centre_eV": -3.75, "lower_mark_eV": -5.1, "upper_mark_eV": -2.3}, "Au 5d": {"electrons_per_atom": 9.5, "centre_eV": -4.0, "lower_mark_eV": -5.9, "upper_mark_eV": -2.2}, "S 3p": {"electrons_per_atom": 4.9, "centre_eV": -3.43, "lower_mark_eV": -6.0, "upper_mark_eV": -0.7}}, "shares_within_0.3_eV_of_the_valence_band_top_percent": {"S 3p": 60, "Ag 4d": 27, "Au 5d": 7, "the rest": 6}, "shares_within_0.3_eV_of_the_conduction_band_bottom_percent": {"S 3p": 14, "Au 5d": 12, "Ag 4d": 3, "the rest": 71}, "shares_of_the_highest_filled_state_percent": {"S 3p": 64, "Ag 4d": 29, "Au 5d": 5, "the rest": 3}, "shares_of_the_lowest_empty_state_percent": {"Au 5d": 17, "S 3p": 6, "Ag 4d": 1, "the rest": 76}}, "structure": {"cell": {"a": 9.775}, "sites": [["Ag", "24f", 0.3842, 0, 0.25], ["Au", "8a", 0.125, 0.125, 0.125], ["S", "16e", 0.2639, 0.2639, 0.2639]], "relaxed_in": "r²SCAN", "starting_structure": "a calculated one from the Open Quantum Materials Database"}, "ground_state": {"method": "r²SCAN", "program": "our DFT code", "energy_above_hull_meV_per_atom": 6, "magnetic_order": "none"}, "notes_on_the_results": {"notes": ["The rest of the states lies in shells that aren't named, such as most elements' outer s, or in no orbital, as between the atoms. At the conduction-band bottom it is so large that the named shells are a poor description. Most metals' empty p shells aren't projected on, so their neighbours' counts and shares take in part of that weight.", "The remaining notes are on the crystal's structure and ground state.", "Learned potentials relaxed some other structures of this formula and put them higher, and DFT didn't calculate them, so one may still be lower."]}, "run_times": {"this_property": ["Our DFT code, r²SCAN single point with density of states (24 atoms, 5×5×5 k-mesh, 8×8×8 k-mesh for the density of states): 1.9 min on 16 vCPUs (Intel Xeon)."]}}